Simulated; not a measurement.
{"material": "amorphous SiO₂/largely crystalline HfO₂ with an oxide layer of 75% Th and 25% Al", "family": "dipole layers between amorphous silica and largely crystalline hafnia", "design": {"dopant": "Th", "codopant": "Al", "share": 25}, "added_cations_1e14_per_cm2": {"Al": 1.81, "Th": 5.44}, "method": "Learned potentials made this structure. NEP89 quenched the two films, and PET-MAD relaxed them, and then, with every mass set to 25 u, melted the middle of the stack at 5000 K, held it at 3200 K for 4.5 ps, cooled it to 1400 K in 9 ps and then to 100 K, and relaxed it. r²SCAN at 500 eV (PAW, Γ point, dipole correction) then relaxed it for up to 12 steps, towards 0.12 eV/Å. Atoms tagged 0 stayed where the potentials put them, and those tagged 2 moved as one body. The undoped stacks' and crystalline oxides' values were calculated beforehand in the DFT code, with the same PAW files. A threshold shift is the vacuum step of a blank, which is the same stack with a layer of HfO₂, less this stack's.", "check_against_measurements": "This method missed its check: for six elements, differences between mean shifts were 0.32 V off, where 0.25 was allowed and predicting no change gives 0.44. That supports a large change's direction, and not its size. The other quantities are unchecked. Measured with Al alone, in other stacks: +40 mV for each 10¹⁴/cm² (Suarez-Segovia et al., IEEE Electron Device Letters), and +0.12 V for 0.56 nm of its oxide (Zheng et al., IEEE Transactions on Electron Devices, 2022). No measured shift was compared for Th.", "limits": "There is no silicon channel, gate metal or fixed charge, and the layer was put at the interface by hand. The potentials have no explicit long-range electrostatics. PET-MAD's energies favour large dipoles more than r²SCAN's do, so it probably exaggerates differences between layers. The slab's free faces can set its gap. The melt's height is fixed by an assumed volume for each oxide, which the added thickness mostly repeats.", "note": "This is one small glass. Its step scatters from glass to glass by 0.6 to 1.2 V, depending on the layer, so only the mean of many is a prediction. A state's shares are as the DFT code divides it among the atoms, and another division would give other shares.", "zero_of_the_shifts": "The blank only adds HfO₂ to HfO₂, which should shift nothing, yet its vacuum step lies 0.26 ± 0.05 V from that of the stack with no layer, for an unknown cause. So the zero of these shifts is unsure by about that much, and those from the blank were mostly more negative than the measured ones. This layer's mean shift is negative from the blank and positive from the stack with no layer, so the calculation doesn't show which way it moves a threshold.", "threshold_shift_of_all_cells_V": {"mean": -0.252, "standard_error": 0.064, "cells": 127, "mean_from_the_stack_with_no_layer": 0.019}, "r2SCAN": {"vacuum_step_hafnia_less_silica_eV": -1.101, "slab_gap_eV": 4.461, "highest_filled_state_shares": {"Si": 0.0, "O": 0.95, "Hf": 0.05, "Th": 0.0, "Al": 0.0}, "lowest_empty_state_shares": {"Si": 0.02, "O": 0.47, "Hf": 0.2, "Th": 0.3, "Al": 0.0}, "threshold_shift_V": -0.921, "largest_force_left_eV_per_angstrom": 0.076, "dopants": {"Al": {"effective_coordination_number": 3.95, "oxygen_bond_angstrom": 1.74, "share_of_its_oxygens_on_Si": 0.88, "share_of_its_oxygens_on_Hf": 0.0}, "Th": {"effective_coordination_number": 5.66, "oxygen_bond_angstrom": 2.342, "share_of_its_oxygens_on_Si": 0.31, "share_of_its_oxygens_on_Hf": 0.73}}, "Si_O_Si_bridges": 41, "oxygens_on_one_Si": 14, "O_O_bonds": 0}, "structure_from_the_learned_potentials": {"cell_angstrom": [10.5, 10.5, 29.0], "elements": "Si O Si O Si O Si Si O O O Si O Si O O O Si O O O O Si O Si O O O O Si O O O O O O Si Si Si Si Si O O O O O Si O O O O O O O O O Si O O O Si Si O O O Si O Si O O Si Si O O Hf Hf O O Hf O Hf O O O O Hf Hf O Hf O Hf O O Hf O O O O O Hf O Hf O O O O Hf O O O O Hf O O Hf O O Hf Hf O O Hf O Hf Hf O Hf O O O Hf O O O Hf O O O O O O Hf Hf O O O Th O Th Th Th O O Th O O O Al O Th O O O Al O O O", "tags": "01010000111111011111110110011001001011101000011110000010000101001101001012122112212112211222111221112121111122121111221112221212122122122212122211111111111111111111111", "positions_angstrom": [[3.743, 9.258, 7.146], [7.303, 5.269, 10.636], [0.996, 9.025, 6.305], [3.423, 2.097, 10.594], [5.669, 6.847, 7.312], [3.729, 0.395, 7.36], [1.188, 6.043, 5.985], [9.689, 3.949, 5.754], [9.473, 0.5, 12.748], [9.89, 2.981, 12.978], [9.85, 1.909, 15.532], [8.746, 1.003, 9.232], [7.886, 7.711, 10.594], [1.627, 4.805, 10.682], [6.398, 7.084, 8.738], [5.991, 3.116, 15.601], [1.367, 2.708, 19.124], [6.09, 4.796, 11.596], [0.28, 4.53, 9.779], [8.799, 10.045, 9.998], [6.403, 3.901, 12.918], [2.03, 3.943, 11.957], [3.985, 4.706, 6.107], [9.126, 1.988, 10.516], [4.781, 6.137, 13.82], [5.349, 4.508, 5.181], [6.988, 3.467, 7.015], [1.051, 1.44, 11.574], [3.174, 10.367, 11.806], [10.188, 5.199, 8.42], [9.614, 4.097, 7.381], [9.417, 4.459, 15.068], [8.946, 6.193, 8.704], [3.477, 3.138, 6.345], [1.354, 8.548, 10.431], [4.702, 2.614, 8.427], [5.789, 2.835, 13.982], [8.512, 9.003, 11.243], [4.008, 3.315, 9.737], [4.295, 1.884, 7.042], [10.316, 3.183, 14.573], [2.595, 9.152, 5.997], [4.532, 5.652, 7.357], [8.241, 4.316, 5.049], [0.747, 9.041, 7.916], [2.855, 4.485, 9.602], [0.866, 7.775, 11.731], [5.312, 6.06, 12.283], [1.244, 6.256, 11.352], [8.18, 1.117, 6.01], [0.695, 7.567, 5.638], [9.844, 1.242, 8.02], [0.072, 10.287, 5.817], [0.232, 5.026, 5.168], [1.968, 0.297, 9.44], [2.716, 5.594, 5.582], [6.854, 4.629, 5.863], [5.634, 1.477, 6.23], [7.288, 1.22, 8.421], [1.433, 3.415, 14.612], [9.772, 1.103, 6.368], [10.014, 1.777, 11.899], [5.046, 8.304, 6.81], [3.22, 8.6, 8.539], [7.408, 9.49, 12.335], [7.636, 6.505, 9.618], [6.85, 6.189, 6.373], [1.82, 9.233, 9.092], [0.929, 5.877, 7.596], [10.278, 2.436, 5.57], [2.4, 0.913, 10.868], [7.044, 1.832, 6.925], [9.243, 1.436, 20.322], [3.082, 3.136, 21.939], [3.293, 9.412, 13.498], [1.834, 6.628, 23.525], [5.937, 4.882, 23.949], [8.616, 7.603, 15.293], [2.873, 10.087, 19.914], [0.687, 4.879, 23.951], [1.834, 3.13, 23.525], [6.526, 0.252, 19.599], [8.332, 3.13, 21.939], [7.256, 8.261, 19.248], [1.812, 1.473, 16.803], [9.746, 8.378, 22.421], [7.084, 3.131, 23.526], [0.27, 9.507, 16.97], [3.27, 3.24, 19.708], [0.69, 8.379, 23.945], [4.496, 8.382, 22.421], [5.611, 10.132, 22.135], [1.924, 5.103, 19.824], [9.478, 6.063, 16.214], [6.084, 0.006, 16.842], [0.689, 1.381, 23.948], [8.331, 6.633, 21.938], [8.87, 0.337, 17.971], [7.032, 4.961, 19.696], [5.604, 9.321, 18.53], [3.13, 4.884, 23.897], [8.263, 6.564, 19.54], [0.36, 6.627, 22.135], [5.615, 7.886, 17.122], [4.407, 8.475, 20.112], [2.138, 7.39, 17.938], [8.325, 10.143, 19.832], [1.89, 8.253, 20.191], [0.362, 3.131, 22.135], [3.08, 10.13, 21.937], [1.011, 10.446, 19.263], [9.747, 4.878, 22.422], [3.993, 5.832, 17.894], [4.361, 4.894, 20.298], [0.281, 1.301, 17.962], [9.581, 8.416, 20.201], [8.381, 1.384, 23.897], [1.833, 10.129, 23.522], [0.551, 8.405, 18.671], [3.86, 1.382, 20.301], [0.668, 7.136, 15.526], [9.747, 1.381, 22.421], [5.938, 1.38, 23.95], [7.082, 6.631, 23.524], [8.147, 3.184, 19.783], [3.131, 8.381, 23.896], [3.207, 6.646, 19.699], [3.13, 1.382, 23.89], [9.498, 4.794, 20.244], [8.378, 4.882, 23.894], [4.496, 4.882, 22.422], [4.08, 3.036, 17.872], [8.382, 8.381, 23.897], [8.33, 10.132, 21.94], [0.397, 4.477, 18.785], [5.61, 3.131, 22.136], [3.081, 6.631, 21.938], [5.939, 8.383, 23.948], [7.854, 5.861, 17.461], [0.358, 10.13, 22.135], [6.897, 2.756, 18.268], [4.498, 1.381, 22.419], [7.084, 10.131, 23.526], [5.61, 6.633, 22.134], [0.857, 4.91, 16.913], [9.487, 3.045, 18.182], [10.444, 9.228, 14.839], [3.468, 5.196, 14.092], [2.517, 6.109, 16.174], [5.879, 4.703, 17.515], [3.781, 1.074, 16.262], [4.788, 10.148, 14.613], [2.116, 10.201, 14.831], [6.391, 8.486, 15.27], [4.256, 7.668, 14.047], [8.165, 10.16, 14.974], [9.841, 8.342, 12.016], [2.742, 3.667, 13.49], [1.58, 8.227, 13.108], [7.701, 1.554, 16.441], [5.179, 3.94, 10.619], [6.782, 1.568, 13.815], [5.802, 5.987, 15.06], [7.852, 0.31, 13.359], [4.164, 2.591, 13.834], [3.729, 10.136, 18.082], [10.015, 6.608, 18.345]]}, "structure_after_r2SCAN": {"cell_angstrom": [10.5, 10.5, 29.0], "elements": "Si O Si O Si O Si Si O O O Si O Si O O O Si O O O O Si O Si O O O O Si O O O O O O Si Si Si Si Si O O O O O Si O O O O O O O O O Si O O O Si Si O O O Si O Si O O Si Si O O Hf Hf O O Hf O Hf O O O O Hf Hf O Hf O Hf O O Hf O O O O O Hf O Hf O O O O Hf O O O O Hf O O Hf O O Hf Hf O O Hf O Hf Hf O Hf O O O Hf O O O Hf O O O O O O Hf Hf O O O Th O Th Th Th O O Th O O O Al O Th O O O Al O O O", "tags": "01010000111111011111110110011001001011101000011110000010000101001101001012122112212112211222111221112121111122121111221112221212122122122212122211111111111111111111111", "positions_angstrom": [[3.743, 9.258, 7.146], [7.33, 5.321, 10.628], [0.996, 9.025, 6.305], [3.432, 2.199, 10.581], [5.669, 6.847, 7.312], [3.729, 0.395, 7.36], [1.188, 6.043, 5.985], [9.689, 3.949, 5.754], [9.461, 0.624, 12.661], [9.882, 3.128, 12.847], [9.871, 2.08, 15.386], [8.741, 1.037, 9.217], [7.926, 7.763, 10.555], [1.629, 4.883, 10.596], [6.398, 7.084, 8.738], [5.924, 3.208, 15.464], [1.42, 2.966, 18.88], [6.043, 4.945, 11.511], [0.264, 4.515, 9.767], [8.832, 10.09, 9.978], [6.285, 4.078, 12.853], [2.09, 4.092, 11.884], [3.985, 4.706, 6.107], [9.087, 2.072, 10.45], [4.834, 6.257, 13.725], [5.349, 4.508, 5.181], [6.988, 3.467, 7.015], [1.04, 1.546, 11.471], [3.171, 10.438, 11.697], [10.188, 5.199, 8.42], [9.614, 4.097, 7.381], [9.402, 4.64, 14.913], [8.946, 6.193, 8.704], [3.477, 3.138, 6.345], [1.314, 8.718, 10.425], [4.702, 2.614, 8.427], [5.732, 2.938, 13.852], [8.529, 9.056, 11.213], [3.986, 3.395, 9.681], [4.295, 1.884, 7.042], [10.309, 3.365, 14.437], [2.595, 9.152, 5.997], [4.532, 5.652, 7.357], [8.241, 4.316, 5.049], [0.747, 9.041, 7.916], [2.816, 4.532, 9.482], [0.874, 7.854, 11.677], [5.299, 6.255, 12.158], [1.217, 6.36, 11.188], [8.18, 1.117, 6.01], [0.695, 7.567, 5.638], [9.844, 1.242, 8.02], [0.072, 10.287, 5.817], [0.232, 5.026, 5.168], [2.002, 0.386, 9.347], [2.716, 5.594, 5.582], [6.854, 4.629, 5.863], [5.634, 1.477, 6.23], [7.288, 1.22, 8.421], [1.41, 3.598, 14.477], [9.772, 1.103, 6.368], [10.008, 1.898, 11.808], [5.046, 8.304, 6.81], [3.22, 8.6, 8.539], [7.407, 9.562, 12.272], [7.656, 6.542, 9.607], [6.85, 6.189, 6.373], [1.834, 9.307, 9.07], [0.929, 5.877, 7.596], [10.278, 2.436, 5.57], [2.401, 1.008, 10.788], [7.044, 1.832, 6.925], [9.262, 1.697, 20.121], [3.098, 3.4, 21.726], [3.32, 9.517, 13.399], [1.849, 6.892, 23.313], [5.952, 5.146, 23.736], [8.618, 7.822, 15.101], [2.875, 10.338, 19.717], [0.703, 5.143, 23.739], [1.85, 3.394, 23.312], [6.523, 0.49, 19.41], [8.348, 3.394, 21.727], [7.294, 8.515, 19.021], [1.863, 1.753, 16.575], [9.761, 8.642, 22.208], [7.1, 3.395, 23.313], [0.286, 9.825, 16.795], [3.284, 3.478, 19.509], [0.705, 8.643, 23.733], [4.512, 8.646, 22.208], [5.627, 10.396, 21.923], [1.921, 5.366, 19.662], [9.476, 6.278, 16.039], [6.134, 0.142, 16.679], [0.705, 1.645, 23.736], [8.346, 6.897, 21.726], [8.887, 0.586, 17.801], [7.06, 5.222, 19.495], [5.604, 9.522, 18.374], [3.146, 5.148, 23.685], [8.301, 6.816, 19.326], [0.375, 6.891, 21.923], [5.494, 8.026, 17.017], [4.409, 8.709, 19.932], [2.196, 7.735, 17.751], [8.322, 10.398, 19.641], [1.877, 8.505, 20.011], [0.377, 3.395, 21.922], [3.096, 10.394, 21.725], [1.033, 10.715, 19.071], [9.762, 5.142, 22.21], [3.853, 5.933, 17.631], [4.399, 5.154, 20.046], [0.33, 1.537, 17.719], [9.593, 8.676, 19.997], [8.397, 1.648, 23.684], [1.848, 10.393, 23.31], [0.564, 8.679, 18.469], [3.863, 1.63, 20.113], [0.606, 7.43, 15.395], [9.762, 1.645, 22.209], [5.954, 1.644, 23.738], [7.098, 6.895, 23.312], [8.214, 3.445, 19.576], [3.147, 8.645, 23.683], [3.187, 6.898, 19.484], [3.146, 1.646, 23.678], [9.54, 5.056, 20.023], [8.394, 5.146, 23.681], [4.512, 5.146, 22.209], [4.168, 3.188, 17.728], [8.397, 8.645, 23.685], [8.346, 10.396, 21.727], [0.446, 4.728, 18.553], [5.626, 3.395, 21.924], [3.097, 6.895, 21.726], [5.955, 8.647, 23.735], [7.855, 6.126, 17.27], [0.373, 10.394, 21.923], [6.964, 3.027, 18.06], [4.514, 1.645, 22.207], [7.1, 10.395, 23.314], [5.626, 6.897, 21.921], [0.874, 5.216, 16.695], [9.545, 3.296, 17.972], [10.431, 9.469, 14.672], [3.583, 5.252, 14.026], [2.529, 6.501, 15.939], [5.841, 4.926, 17.424], [3.836, 1.29, 16.1], [4.853, 10.242, 14.439], [2.146, 10.343, 14.674], [6.432, 8.616, 15.187], [4.192, 7.736, 14.033], [8.144, 10.359, 14.85], [9.852, 8.419, 12.014], [2.756, 3.791, 13.419], [1.642, 8.268, 13.027], [7.714, 1.741, 16.3], [5.138, 4.118, 10.508], [6.749, 1.72, 13.592], [5.932, 6.166, 14.893], [7.814, 0.445, 13.226], [4.117, 2.642, 13.712], [3.753, 10.383, 17.907], [10.035, 6.882, 18.133]]}, "run_times": ["melt and quench of 2 cells with the learned potential PET-MAD, 64 runs (167 atoms): 3,600 to 5,682 s each on 4 vCPUs (AMD EPYC).", "r²SCAN relaxation, 127 runs (167 atoms): 162 to 1,112 s each on 16 vCPUs (AMD EPYC, Intel Xeon).", "HSE06 single point, 4 runs (167 atoms): 688 to 862 s each on 16 vCPUs (AMD EPYC, Intel Xeon)."]}